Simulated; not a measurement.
{"formula": "AlVTe2O8", "space_group": "P2_1/c", "property": "the gap and the moments in a hybrid functional", "method": {"name": "a hybrid functional, starting from the crystal as relaxed in r²SCAN+rVV10", "program": "dft", "settings": {"hybrid": "r2SCAN0"}, "run_in": "r²SCAN0", "as_run": ["The DFT code calculated the crystal as relaxed in r²SCAN+rVV10, with no atom moved, in r²SCAN0, which has 25% exact exchange at every range, with the rest of exchange and correlation from r²SCAN."], "in_general": "Bands and any moments are made self-consistent in the hybrid from the ground state's magnetic order, with atoms held and without spin–orbit coupling. The less a crystal screens, the more exact exchange it needs. In our tests against 125 nonmagnetic solids' measured gaps, HSE06 was mostly nearer where PBE0 gave under 5 eV, which averaged 0.5 too wide. PBE0 was nearer above. Beyond 6.5 eV both fell short. The DFT code gives the levels and the moments, and our own scripts find the band edges among them."}, "notes": ["The DFT code calculated the crystal as relaxed in r²SCAN+rVV10, with no atom moved, in r²SCAN0, which has 25% exact exchange at every range, with the rest of exchange and correlation from r²SCAN."], "values": {"band_gap_by_r²SCAN0_in_eV": 4.9}, "structure": {"cell": {"a": 7.846, "b": 4.8, "c": 17.574, "beta": 113.23}, "sites": [["Al", "4e", 0.011, 0.2498, 0.1758], ["V", "4e", 0.2766, 0.2272, 0.4288], ["Te", "4e", 0.205, 0.6723, 0.0675], ["Te", "4e", 0.3339, 0.7373, 0.7796], ["O", "4e", 0.0332, 0.0798, 0.5796], ["O", "4e", 0.0989, 0.0449, 0.9008], ["O", "4e", 0.0991, 0.5689, 0.2501], ["O", "4e", 0.2226, 0.5675, 0.8624], ["O", "4e", 0.2342, 0.0769, 0.2148], ["O", "4e", 0.3335, 0.1094, 0.5336], ["O", "4e", 0.3738, 0.6116, 0.1795], ["O", "4e", 0.4522, 0.1234, 0.9196]], "relaxed_in": "r²SCAN+rVV10", "starting_structure": "a measured one from the Crystallography Open Database"}, "notes_on_the_results": {"notes": ["Band gap (r²SCAN0): 4.90 eV, direct, at a point near k = (0.47, 0, −0.58). The conduction bands are as low at the zone-boundary point k = (0.5, 0, 0), to within 0.01 eV. r²SCAN+rVV10's own gap is 2.94 eV, from a point near k = (0, 0.29, 0) to the zone-boundary point k = (0.5, 0, −0.5), and its least direct gap is 2.95 eV. Here k is in the reciprocal axes of the conventional cell."]}, "run_times": {"this_calculation": ["r²SCAN0 single point with band energies (48 atoms, 18 k-points, bands at 9 k-points): 73 s on 32 vCPUs (AMD EPYC)."]}}